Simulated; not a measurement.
{"formula": "K11Mn4O16", "space_group": "I-42m", "property": "relaxed structure and formation energy", "method": {"name": "r²SCAN+U (U = 1.7 eV on Mn)", "program": "dft", "known_error": "On oxides and halides with a U in our tests, it missed measured formation enthalpies by 0.03 eV per atom and volumes by 1% on average. Its competing phases and elements may have used any of our builds. Put on one zero, their energies agreed within 0.13 meV per atom in nine of ten, but about one magnetic run in fifty ended in another state."}, "notes": ["A learned potential took the relaxation's first steps, and DFT finished it. No distortion of lower symmetry was looked for, except any that an order of spins or orbitals brings, so the crystal may be unstable against one.", "The hull is built from a list of measured and predicted phases of these elements, in the same method. Most of those were relaxed by a learned potential and then loosely by DFT, which in a few left the potential's cell as it was.", "The energies of the metals with a U, and of O₂, F₂ and Cl₂, each have a shift that is fitted to measured formation enthalpies.", "The states at the Fermi level are averaged over about 0.1 eV.", "A label such as K1 counts that element's sites, in the structure's order.", "The formation energy is relative to bcc K, Mn's fitted energy and O₂'s fitted energy.", "Our list of phases has no other structure of this formula, so none was compared.", "The relaxed crystal is itself among the listed phases, one from the Materials Project.", "r²SCAN+U can choose the wrong magnetic order, or give one to a crystal that really has none."], "caution": "Some of these results are doubtful; see the notes after them.", "values": {"formation_energy_eV_per_atom": -1.78, "energy_above_hull_meV_per_atom": 8, "band_gap_eV": 0.0, "states_at_fermi_level_per_eV_per_atom": 0.33, "unenhanced_sommerfeld_coefficient_mJ_per_K2_per_mol_of_atoms": 0.78, "density_g_per_cm3": 2.8, "volume_Å3_per_atom": 17.36, "magnetic_order": "ferromagnetic", "kind_of_order_is_decided_in_this_method": false, "net_moment_μB_per_formula_unit": 7.0, "dimensions_of_bonding": 3, "is_polar": false, "nearest_neighbours_Å": {"Mn–O": 1.67, "K–O": 2.55}, "neighbours": {"K1": "12 O (8 at 3.05 and 4 at 3.52 Å) and 4 Mn at 3.35 Å [distorted KO₁₂ cuboctahedron]", "K2": "8 O (4 at 2.78 and 4 at 2.90 Å)", "K3": "8 O (4 at 2.93 and 4 at 3.08 Å)", "K4": "6 O (2 at 2.55 and 4 at 2.70 Å) [distorted KO₆ trigonal prism]", "K5": "7 O at 2.62 to 2.97 Å", "Mn": "4 O (1 at 1.67 and 3 at 1.68 Å) [MnO₄ tetrahedron]", "O1": "1 Mn at 1.68 Å and 5 K (1 at 2.55, 2 at 2.97 and 2 at 3.08 Å)", "O2": "1 Mn at 1.67 Å and 6 K (5 at 2.62 to 2.93 and 1 at 3.52 Å)", "O3": "1 Mn at 1.68 Å and 5 K at 2.70 to 3.05 Å"}, "shortest_distances_of_other_pairs_Å": {"K–Mn": 3.09, "K–K": 3.44}, "lowest_mixture_of_other_formulas": [{"formula": "K3MnO4", "space_group": "Pnma", "share_of_atoms": 0.774, "formation_energy_eV_per_atom": -1.818, "structure_is_by_analogy": true}, {"formula": "K2MnO4", "space_group": "Pnma", "share_of_atoms": 0.226, "formation_energy_eV_per_atom": -1.686, "structure_is_from": "the Materials Project"}], "energy_above_that_mixture_meV_per_atom": 8}, "structure": {"cell": {"a": 7.688, "c": 18.206}, "sites": [["K", "2a", 0, 0, 0], ["K", "4c", 0, 0.5, 0], ["K", "4d", 0, 0.5, 0.25], ["K", "4e", 0, 0, 0.2111], ["K", "8i", 0.1651, 0.1651, 0.3955], ["Mn", "8i", 0.2373, 0.2373, 0.1172], ["O", "8i", 0.1651, 0.1651, 0.689], ["O", "8i", 0.1826, 0.1826, 0.5391], ["O", "16j", 0.0219, 0.2761, 0.1198]], "relaxed_in": "r²SCAN+U (U = 1.7 eV on Mn)", "before_relaxation": {"source": "a calculated one from the Materials Project", "space_group": "I-42m", "cell": {"a": 7.683, "c": 18.17}, "sites": [["K", "2a", 0, 0, 0], ["K", "4c", 0, 0.5, 0], ["K", "4d", 0, 0.5, 0.25], ["K", "4e", 0, 0, 0.2109], ["K", "8i", 0.165, 0.165, 0.3952], ["Mn", "8i", 0.2371, 0.2371, 0.1172], ["O", "8i", 0.1671, 0.1671, 0.6903], ["O", "8i", 0.1804, 0.1804, 0.5396], ["O", "16j", 0.0211, 0.276, 0.1191]]}}, "notes_on_the_results": {"notes": ["The magnetic order is undecided, since the lowest states are too close to rank with confidence.", "Occupations of the d shells' natural orbitals, out of 1 for each spin, with U = 1.7 eV on Mn: Mn, majority 0.99, 0.91, 0.50, 0.49 × 2 and minority 0.41, 0.40 × 2, 0.29, 0.27.", "The electrons with a U may settle in several states, and this is the lowest that a search found in this cell.", "Its Fermi level lies about 0.1 eV below a gap of about 2.1 eV, with 1 hole between them for every 31 atoms. A functional without exact exchange, or a high symmetry, can spread out a carrier that the real crystal traps.", "The crystal comes out as a metal with its U, which suits insulators: a U favours moments, and an order of charges or orbitals that would open a gap can be missed."]}, "run_times": {"relaxation_and_ground_state": ["The learned potential PET-OMat, first guess at the structure, which DFT may not use (31 atoms): 13 s on 4 vCPUs (AMD EPYC).", "r²SCAN+U single point, 11 runs (31 atoms): from 15 s (9 k-points, spin-polarised, light settings) to 3.0 min (256 k-points, spin-polarised) on 4 vCPUs, summing to 9.6 min.", "r²SCAN+U single point, 18 runs (spin-polarised): from 12 s (31 atoms, 64 k-points, light settings) to 4.6 min (62 atoms, 128 k-points) on 16 vCPUs, summing to 20 min.", "r²SCAN+U single point (62 atoms, 128 k-points, spin-polarised): 9 s on one H100 GPU.", "r²SCAN+U search for the lowest filling of the orbitals, 2 runs (31 atoms, 9 k-points, spin-polarised, light settings): 42 s to 6.5 min each on 4 vCPUs (Intel Xeon).", "r²SCAN+U relaxation (31 atoms, 75 k-points, spin-polarised, 6 steps): 1.8 min on 4 vCPUs (Intel Xeon 6975P-C).", "r²SCAN+U single point, 2 runs (31 atoms, 75 k-points, spin-polarised, light settings): 46 s to 1.7 min each on 16 vCPUs.", "r²SCAN+U single point with band energies (31 atoms, 256 k-points, bands at 61 k-points, spin-polarised): 6 s on one H100 GPU.", "r²SCAN+U single point with band energies (31 atoms, 256 k-points, bands at 31 k-points, spin-polarised): 6.3 min on 4 vCPUs (Intel Xeon).", "Together these used 7.7 vCPU-hours and 15 s of an H100."]}}